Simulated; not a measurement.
{"formula": "Y3Pt2Ge4", "space_group": "C2/m", "property": "relaxed structure and formation energy", "method": {"name": "r²SCAN", "program": "dft", "known_error": "On alloys and other crystals with few anions or none in our tests, it missed measured formation enthalpies by 0.05 eV per atom and volumes by 1.5% on average. Its competing phases and elements may have used any of our builds. Put on one zero, their energies agreed within 0.13 meV per atom in nine of ten, but about one magnetic run in fifty ended in another state."}, "notes": ["A learned potential took the relaxation's first steps, and DFT finished it. No distortion of lower symmetry was looked for, except any that an order of spins or orbitals brings, so the crystal may be unstable against one.", "The values with spin–orbit coupling rest on a further run, with no atom moved. All the others leave it out.", "The hull is built from a list of measured and predicted phases of these elements, in the same method. Most of those were relaxed by a learned potential and then loosely by DFT, which in a few left the potential's cell as it was.", "In our tests the cohesive energies of 22 transition metals missed by 0.4 eV per atom on average, and a compound carries its elements' errors in proportion.", "The states at the Fermi level are averaged over about 0.1 eV.", "A label such as Y1 counts that element's sites, in the structure's order.", "The formation energy is relative to hcp Y (ferromagnetic in r²SCAN, unlike the real metal; the moments lower that metal by about 40 meV per Y atom), fcc Pt and diamond Ge.", "Our list of phases has no other structure of this formula, so none was compared."], "values": {"formation_energy_eV_per_atom": -1.054, "energy_above_hull_meV_per_atom": 3, "cohesive_energy_eV_per_atom": 5.41, "band_gap_eV": 0.0, "states_at_fermi_level_per_eV_per_atom": 0.38, "unenhanced_sommerfeld_coefficient_mJ_per_K2_per_mol_of_atoms": 0.9, "density_g_per_cm3": 8.43, "volume_Å3_per_atom": 20.73, "magnetic_order": "none", "formation_energy_with_spin_orbit_eV_per_atom": -1.046, "band_gap_with_spin_orbit_eV": 0.0, "states_at_fermi_level_with_spin_orbit_per_eV_per_atom": 0.38, "dimensions_of_bonding": 3, "is_polar": false, "nearest_neighbours_Å": {"Pt–Ge": 2.41, "Y–Pt": 3.09, "Y–Ge": 3.1}, "neighbours": {"Y1": "8 Ge (2 at 3.10, 2 at 3.13 and 4 at 3.20 Å) and 4 Pt at 3.17 Å", "Y2": "4 Pt (2 at 3.09 and 2 at 3.22 Å) and 8 Ge at 3.14 to 3.23 Å", "Pt": "3 Ge (1 at 2.41 and 2 at 2.43 Å) and 6 Y (2 at 3.09, 2 at 3.17 and 2 at 3.22 Å)", "Ge1": "2 Pt at 2.43 Å, 1 Ge at 2.46 Å and 6 Y at 3.10 to 3.17 Å", "Ge2": "1 Pt at 2.41 Å, 2 Ge at 2.50 Å and 6 Y at 3.13 to 3.23 Å"}, "shortest_distances_of_other_pairs_Å": {"Y–Y": 3.97}, "lowest_mixture_of_other_formulas": [{"formula": "YPtGe", "space_group": "Pmmn", "share_of_atoms": 0.619, "formation_energy_eV_per_atom": -1.237, "structure_is_by_analogy": true}, {"formula": "Y2Ge3", "space_group": "Fmmm", "share_of_atoms": 0.238, "formation_energy_eV_per_atom": -0.826, "structure_is_from": "our own calculations"}, {"formula": "Y2PtGe6", "space_group": "Cmce", "share_of_atoms": 0.143, "formation_energy_eV_per_atom": -0.66, "structure_is_by_analogy": true}], "energy_above_that_mixture_meV_per_atom": 3}, "structure": {"cell": {"a": 10.823, "b": 4.286, "c": 8.257, "beta": 103.12}, "sites": [["Y", "2a", 0, 0, 0], ["Y", "4i", 0.3344, 0, 0.3368], ["Pt", "4i", 0.3929, 0, 0.7204], ["Ge", "4i", 0.0546, 0, 0.3847], ["Ge", "4i", 0.2745, 0, 0.9355]], "relaxed_in": "r²SCAN", "before_relaxation": {"source": "a calculated one from the Alexandria database", "space_group": "C2/m", "cell": {"a": 10.866, "b": 4.319, "c": 8.307, "beta": 103.76}, "sites": [["Y", "2a", 0, 0, 0], ["Y", "4i", 0.3358, 0, 0.3376], ["Pt", "4i", 0.396, 0, 0.7249], ["Ge", "4i", 0.0597, 0, 0.3894], ["Ge", "4i", 0.2664, 0, 0.928]]}}, "notes_on_the_results": {"notes": ["The relaxed crystal is itself among the listed phases, one from Alexandria.", "No lower state came from starting with parallel spins."]}, "run_times": {"relaxation_and_ground_state": ["The learned potential PET-MAD, first guess at the structure, which DFT may not use (9 atoms): 12 s on 4 vCPUs (AMD EPYC).", "r²SCAN single point, 2 runs (9 atoms): 11 s (192 k-points, light settings) and 14 s (60 k-points, spin-polarised) on 4 vCPUs (AMD EPYC).", "r²SCAN single point, 3 runs (9 atoms): from 5 s (192 k-points, spin-polarised, light settings) to 10 s (480 k-points) on 16 vCPUs (AMD EPYC), summing to 24 s.", "r²SCAN relaxation (9 atoms, 240 k-points, 6 steps): 12 s on 16 vCPUs (AMD EPYC).", "r²SCAN single point with band energies (9 atoms, 240 k-points, bands at 353 k-points): 11 s on 16 vCPUs (AMD EPYC).", "r²SCAN single point with density of states (9 atoms, 98 k-points, 784-point k-mesh for the density of states): 12 s on 16 vCPUs (AMD EPYC).", "r²SCAN+SOC single point with density of states (9 atoms, 98 k-points, 784-point k-mesh for the density of states): 32 s on 16 vCPUs (AMD EPYC).", "Together these used 27 vCPU-minutes."]}}